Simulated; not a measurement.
{"formula": "AgMnCl4", "space_group": "C2/c", "property": "effective masses", "method": {"name": "r²SCAN+U+rVV10 without spin–orbit coupling or phonons, as the bare bands' conductivity masses, averaged over each edge's carriers at 300 K", "program": "The DFT code and BoltzTraP2 26.3.1"}, "notes": ["A carrier's mass is the harmonic mean over directions.", "The distance to the next band is the least at one k-point, among the states within 0.1 eV of the edge.", "The masses are averaged over magnetic domains.", "The moments are held in their order, which a real crystal may have lost at 300 K. Another order, even of nearly the same energy, can halve or double a heavy mass.", "These masses can depend strongly on the U, and with the same U two codes differed by a quarter in one of our tests. Real carriers in such a crystal may hop as small polarons, which are left out.", "The remaining notes are on the crystal's structure and ground state.", "In our tests on five chlorides and bromides, the gap in r²SCAN with a U was up to 1.5 eV too narrow.", "r²SCAN+U+rVV10 can choose the wrong magnetic order, or give one to a crystal that really has none."], "caution": "Some of these results are doubtful; see the notes after them.", "values": {"electron_mass_mₑ": 5.6, "electron_masses_by_direction_mₑ": {"at 8° from a": 2.8, "at 8° from the normal to the ab plane": 7.7, "along b": 23}, "electron_mass_within_layers_mₑ": 6.4, "electron_density_of_states_mass_mₑ": 6.4, "effective_density_of_conduction_states_at_300_K_per_cm3": 4e+20, "distance_to_the_next_conduction_band_of_its_spin_eV": 0.0, "hole_mass_mₑ": 2.6, "hole_masses_by_direction_mₑ": {"at 6° from the normal to the bc plane": 1.3, "at 6° from c": 4.2, "along b": 5.6}, "hole_mass_within_layers_mₑ": 2.3, "hole_density_of_states_mass_mₑ": 2.7, "effective_density_of_valence_states_at_300_K_per_cm3": 1.1e+20, "distance_to_the_next_valence_band_of_its_spin_eV": 0.02}, "structure": {"cell": {"a": 15.258, "b": 3.704, "c": 11.588, "beta": 123.05}, "sites": [["Ag", "4e", 0, 0.2098, 0.25], ["Mn", "4c", 0.25, 0.25, 0], ["Cl", "8f", 0.0841, 0.2524, 0.9596], ["Cl", "8f", 0.1987, 0.3249, 0.3278]], "relaxed_in": "r²SCAN+U+rVV10 (U = 1.7 eV on Mn)", "starting_structure": "a calculated one from the Alexandria database"}, "ground_state": {"method": "r²SCAN+U+rVV10", "program": "dft", "energy_above_hull_meV_per_atom": 38, "magnetic_order": "antiferromagnetic"}, "notes_on_the_results": {"notes": ["The gap of these bands, 0.26 eV, is well under HSE06's, 1.29, but HSE06 can overstate the gaps of such compounds, so either may be the nearer.", "The real crystal may be a metal, without these band edges.", "The magnetic cell is twice as large as the crystal's primitive cell. That folds the bands, so the next band can be the same one, brought from another wavevector.", "A check of the slopes at some points suggests that the interpolation makes the holes about 8% too heavy."], "on_the_method": {"known_error": "We have no test on magnets or on bands as narrow as its electrons', whose masses depend strongly on the functional and the U, and whose real carriers often hop as small polarons."}}, "run_times": {"this_property": ["r²SCAN+U+rVV10 single point with band energies, 8 runs (24 atoms, 216 k-points, spin-polarised): from 57 s (bands at 1 k-point) to 2.6 min (bands at 160 k-points) on 16 vCPUs (AMD EPYC), summing to 16 min.", "BoltzTraP2, band interpolation and Boltzmann transport (24 atoms, 20 bands, 582 irreducible k-points): 9 s on 4 vCPUs (Intel Xeon).", "Together these used 4.3 vCPU-hours."]}}